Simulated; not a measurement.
{"formula": "Pd12In3Sn", "space_group": "P4/mmm", "property": "electric field gradients and quadrupole couplings", "method": {"name": "r²SCAN", "program": "dft", "known_error": "In our tests on 74 crystals, 83 quadrupole couplings of various elements lay typically 10% from the measured ones, and within 25% four times in five, though small ones can be far off."}, "notes": ["Spin–orbit coupling is left out, which can move the gradients at and beside In and Sn. In our tests it moved some heavy elements' by next to nothing, and Bi's in Bi₂Se₃ by over half."], "caution": "Some of these results are doubtful; see the notes after them.", "values": {"sites": null}, "structure": {"cell": {"a": 4.004, "c": 15.966}, "sites": [["Pd", "1a", 0, 0, 0], ["Pd", "1b", 0, 0, 0.5], ["Pd", "2g", 0, 0, 0.2509], ["Pd", "4i", 0, 0.5, 0.125], ["Pd", "4i", 0, 0.5, 0.376], ["In", "1c", 0.5, 0.5, 0], ["In", "2h", 0.5, 0.5, 0.2495], ["Sn", "1d", 0.5, 0.5, 0.5]], "relaxed_in": "r²SCAN", "starting_structure": "a calculated one from the Alexandria database"}, "ground_state": {"method": "r²SCAN", "program": "dft", "energy_above_hull_meV_per_atom": 24, "magnetic_order": "none"}, "notes_on_the_results": {"notes": ["The gradients are for atoms at rest. Vzz is the tensor's principal value of largest size, in 10²¹ V/m², and η its asymmetry. C_Q is the size of eQVzz/h, for ¹¹⁵In, which has spin 9/2 and Q = +772 mb (Stone, IAEA, INDC(NDS)-0833, 2021). A site's number counts its element's sites in the structure's order. None is given as a value, since a gradient at In didn't settle.", "The gradient at In1 didn't settle, since its Vzz of about +0.06 changes by 0.06 on a coarser mesh of k-points.", "At In2, Vzz = +0.27 along c and η = 0, so ¹¹⁵In has C_Q = 4.99 MHz and its highest NQR line at 0.831 MHz.", "By Löwdin's projections, In2's p orbital along the axis of Vzz holds 0.67 electrons, and the two across it 0.67 each on average. These counts move charge from anions to cations, so they compare only between sites with like neighbours, and to about 0.03 electron. In our tests an imbalance of under 0.2 electron followed the gradient poorly.", "Vzz at other sites: Pd1 −4.63, Pd2 −6.57, Pd3 −4.99, Pd4 −4.43, Pd5 −6.55, Sn −0.70.", "At another element's site that isn't called unsure, a coarser mesh of k-points may change the gradient by up to a quarter, or by 0.04 × 10²¹ V/m² where it is small."]}, "run_times": {"this_property": ["r²SCAN single point with electric field gradients (16 atoms, 726 k-points): 22 s on 16 vCPUs (Intel Xeon).", "r²SCAN single point with electric field gradients (16 atoms, 324 k-points): 49 s on 4 vCPUs (Intel Xeon).", "r²SCAN single point (16 atoms, 864 k-points): 15 s on 16 vCPUs (AMD EPYC).", "Together these used 13 vCPU-minutes."]}}